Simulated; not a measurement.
{"property": "XPS core-level shifts at a defect", "host": "zinc-blende ZnS", "formula": "ZnS", "space_group": "F-43m", "defect": "Al on a site of Zn next to an interstitial H", "symbol": "Al_Zn–H_i(0)", "charge": 0, "series": ["Core-level shifts of Al in zinc-blende ZnS", "Core-level shifts of the host's atoms around a guest on a site of Zn next to an interstitial H in zinc-blende ZnS"], "method": "Every value is calculated by DFT, and not measured, in the plane-wave PAW program VASP 6.6.1. The cell has 216 sites, on a lattice from r²SCAN in our DFT code, with one mean-value k-point, a cutoff of 320 eV, a finer grid for the density than usual and the PAW files Al_GW, H, S_GW and Zn. The start is the lowest state of this charge in an earlier search of many sites, shapes and spins, in r²SCAN and HSE06. Its relaxation is in the meta-GGA r²SCAN, as a closed shell. That state's bonds, charges and core levels are used to choose at most three atoms, within 5.5 Å of the defect. On that structure, r²SCAN, the screened hybrid HSE06 and the GGA PBEsol give each one's binding energy as the difference of two total energies (ΔSCF), without and with a whole core hole. Its electron leaves the cell, the valence electrons relax, and the atoms and the other core electrons are held. The hole has no spin, and there is no spin–orbit coupling. Such an energy holds a constant of the PAW file, so only its shift is given, from a reference in the same supercell. Our own code aligns each cell with the perfect one by its far atoms' core levels, and takes out the potential of a charged defect's images, as Kumagai and Oba's point charges (Phys. Rev. B 89, 195205) in the crystal's calculated static permittivity. Bader charges are from critic2, with the smooth valence density summed in the whole density's basins, so they can differ from all-electron ones. The warm-ups start from neutral atoms' density, which in a charged cell draws a harmless warning from VASP's mixer (BRMIX).", "definitions": "A positive shift is to a higher binding energy. It's that between two peaks of one sample, with one Fermi level, in the limit of few defects. A defect that moves the Fermi level also moves all the peaks together, which isn't counted. A charged defect's own potential is counted, with no screening by free carriers or by a nearby defect of the other sign. The initial-state part is from the Kohn–Sham core level in the ground state, and the screening part is the rest, which is negative where the electrons screen the hole better than at the reference. The final state is the one that an SCF with a closed shell reached, and there are no satellites, widths or intensities. Few atoms lie beside a dilute defect, so a shift doesn't show that its peak could be seen. A small v is a vacancy.", "lab_check": "This method missed its lab check, whose mark was a mean miss of 25%. On 36 shifts of a host's atom with one or two known bonds changed, r²SCAN's mean miss was 0.63 eV, or 56% of the measured shifts' mean size (59% in HSE06 and 52% in PBEsol). Of the 34 that were measured at 0.3 eV or more, it gave 33 the right sign and 1 almost no shift, but it gave the smaller shift of Si–H in silicon the wrong sign. All are lines of O, C, Si, Ge or As, so no metal's line was checked, and none was measured at a lone defect in a bulk crystal. They are of the same bond at a surface, at an interface or in a film, where its strain, screening and charge differ. Our shift was too large in 13 of the 14 where our defect was charged (mostly O–H), and too small in 15 of the 22 where it was neutral. On 6 shifts between two forms of a guest, mostly in heavily doped or implanted samples, r²SCAN's mean miss was 2.55 eV (89%), with every sign right. Most of that miss is from two shifts in SiO₂ between forms of opposite charge, which it made about 2.5 times too large.", "known_error": "In our tests in r²SCAN, a cell about twice as large moved 35 shifts at 16 charged defects by a mean 0.02 eV (1.5% of their mean size) and at most 0.08, and 12 shifts at 6 neutral ones by a mean 0.04 eV (6%) and at most 0.15, at a deep defect in silicon. A cutoff of 600 eV with harder PAW files for the light elements moved 20 shifts by a mean 0.01 eV (0.7%). Like atoms' core levels in the perfect cells differ by up to 0.04 eV, and mostly by under 0.01, so a shift of under 0.1 eV means little. Searching 61 defects again, with three times the random moves, found a lower state at 7 of their 183 stable charges (4%).", "notes": ["H has no core level.", "In our tests on a few gas molecules, the frozen core of this PAW file for Al put two Al 2p shifts a mean 0.15 eV (12%) off all-electron ΔSCF's in PySCF.", "In our tests on a few gas molecules, the frozen core of this PAW file for S made S 2p shifts about 6% larger than all-electron ΔSCF's in PySCF."], "lines": [{"line": "Al 2p", "atom": "Al1", "which": "the defect's own Al", "neighbours_in_r²SCAN": "1 H at 1.64 Å and 4 S at 2.32 to 2.56 Å", "Bader_charge_in_r²SCAN_e": 2.29, "against": "the line of Al_Zn(+1) in the same crystal", "shift_eV": {"r²SCAN": -1.08, "HSE06": -1.08, "PBEsol": -1.04}, "agreement_between_methods": "The three methods agree on the sign. They span 0.04 eV, or 4% of their mean size.", "parts_in_r²SCAN_eV": {"initial_state": -1.03, "screening": -0.05}, "alignment_and_images_included_in_r²SCAN_eV": -0.28, "reference_sites_in_r²SCAN": [{"neighbours": "4 S at 2.27 Å", "Bader_charge_e": 2.28}]}, {"line": "S 2p", "atom": "S7", "which": "the S whose bonds the defect changes most, or one of several such, which is on or near a site of its own, 2.3 Å from the nearest part of the defect", "neighbours_in_r²SCAN": "1 Al at 2.32 Å and 3 Zn at 2.34 to 2.37 Å", "Bader_charge_in_r²SCAN_e": -1.14, "against": "the line of S in the perfect crystal", "shift_eV": {"r²SCAN": 0.06, "HSE06": 0.08, "PBEsol": 0.04}, "agreement_between_methods": "The three methods agree that it's within 0.1 eV of zero. They span 0.04 eV.", "parts_in_r²SCAN_eV": {"initial_state": 0.02, "screening": 0.04}, "alignment_and_images_included_in_r²SCAN_eV": 0.02, "reference_sites_in_r²SCAN": [{"neighbours": "4 Zn at 2.33 Å", "Bader_charge_e": -0.94}]}, {"line": "Zn 2p", "atom": "Zn3", "which": "of the Zn at and around the defect, the one with the largest initial-state shift, which is on or near a site of its own, 2.3 Å from the nearest part of the defect", "neighbours_in_r²SCAN": "4 S at 2.34 to 2.38 Å", "Bader_charge_in_r²SCAN_e": 0.97, "against": "the line of Zn in the perfect crystal", "shift_eV": {"r²SCAN": -0.11, "HSE06": -0.11, "PBEsol": -0.12}, "agreement_between_methods": "The three methods agree on the sign. They span 0.01 eV, or 9% of their mean size.", "parts_in_r²SCAN_eV": {"initial_state": -0.18, "screening": 0.07}, "alignment_and_images_included_in_r²SCAN_eV": 0.02, "reference_sites_in_r²SCAN": [{"neighbours": "4 S at 2.33 Å", "Bader_charge_e": 0.94}]}], "structure_in_r²SCAN": {"shape": "One Al lies 0.51 Å from a 4-fold site of Zn, with 1 H at 1.64 Å and 4 S at 2.32 to 2.56 Å. One H lies between the sites, with 1 Al at 1.64 Å, 3 Zn at 2.31 to 2.33 Å and 3 S at 2.72 Å. Those two atoms are 1.64 Å apart.", "largest_force_eV_per_Å": 0.02, "triplet_above_the_closed_shell_at_this_structure_and_k_point_eV": 3.18, "nearest_and_most_shifted_atoms": {"columns": "atom, x, y and z (Å from the defect's middle), Bader charge (e), and initial-state shift (eV; Al 2p, S 2p and Zn 2p) from its own site in the perfect crystal, or for one of the defect's own atoms from its reference", "rows": ["Al1 -0.475 -0.473 0.473 +2.29 -1.03", "H2 0.475 0.473 -0.473 -0.72 –", "Zn3 1.868 -0.728 -1.869 +0.97 -0.18", "Zn4 1.868 1.873 0.729 +0.97 -0.18", "S5 0.578 0.582 2.245 -1.14 +0.02", "S6 0.578 -2.245 -0.581 -1.14 +0.02", "S7 -2.244 0.584 -0.583 -1.14 +0.02", "Zn8 -0.735 1.878 -1.878 +0.97 -0.17", "S9 -1.957 -1.953 1.953 -1.07 +0.07", "S10 3.314 0.572 -0.570 -0.93 -0.10", "S11 0.567 0.572 -3.315 -0.93 -0.09", "S12 0.567 3.316 -0.572 -0.93 -0.09", "Zn13 -3.530 -0.805 -1.961 +0.94 +0.06", "Zn14 1.958 -0.806 3.529 +0.94 +0.06", "Zn15 1.959 -3.529 0.807 +0.94 +0.06", "Zn16 -0.810 1.962 3.529 +0.94 +0.06"]}, "references": {"Al_Zn(+1)": "One Al lies on a 4-fold site of Zn, with 4 S at 2.27 Å."}, "primitive_cell_Å": ["2.6951 -2.6951 0.0000", "-2.6951 0.0000 -2.6951", "2.6951 2.6951 0.0000"], "supercell_matrix": [[-3, 0, 3], [-3, 0, -3], [-3, -6, -3]], "nearest_image_Å": 16.2}, "run_times": ["r²SCAN relaxation in VASP, with core levels and a triplet's single point, 2 runs (216 to 217 atoms): 1,854 to 2,637 s each on 16 vCPUs (AMD EPYC).", "r²SCAN relaxation of the perfect cell in VASP, with core levels (216 atoms): 794 s on 16 vCPUs (Intel Xeon).", "r²SCAN single point in VASP, and its Bader charges in critic2, 3 runs (216 to 217 atoms): 780 to 1,267 s each on 16 vCPUs (AMD EPYC, Intel Xeon).", "r²SCAN single points without a core hole and with each, in VASP, from a semilocal warm-up, 4 runs (216 to 217 atoms): 1,336 to 3,926 s each on 16 vCPUs (AMD EPYC).", "HSE06 single point without a core hole, in VASP, from a semilocal warm-up, 3 runs (216 to 217 atoms): 3,144 to 3,442 s each on 16 vCPUs (AMD EPYC, Intel Xeon).", "HSE06 single point with a core hole, in VASP, from a semilocal warm-up, 6 runs (216 to 217 atoms): 3,569 to 4,529 s each on 16 vCPUs (AMD EPYC, Intel Xeon).", "PBEsol single points without a core hole and with each, in VASP, from a semilocal warm-up, 4 runs (216 to 217 atoms): 1,099 to 1,630 s each on 16 vCPUs (AMD EPYC, Intel Xeon).", "PBEsol single point without a core hole, in VASP, from a semilocal warm-up (216 atoms): 475 s on 16 vCPUs (AMD EPYC)."]}